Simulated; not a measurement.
{"formula": "MnNi4Al3", "space_group": "R-3m", "property": "magnetic moments under pressure", "method": {"name": "r²SCAN, from cells of slightly less and more volume with the shape and atoms relaxed, at 0 K", "program": "dft", "known_error": "In our tests of r²SCAN on three strongly magnetic metals, the net moment's fall with pressure was within 12% of the measured one in two of them, but three times too small in YFe₂, and in 29 crystals whose d ln m/d ln V was 1 or more, another meta-GGA found no magnetic order in half, and typically differed by a factor of two in the rest."}, "notes": ["The remaining notes are on the crystal's structure and ground state.", "r²SCAN can give a metal moments that are too large, or that the real one lacks, and can choose the wrong order."], "caution": "The crystal's structure or ground state is in some doubt; see the notes after the results.", "structure": {"cell": {"a": 4.056, "c": 19.971}, "sites": [["Mn", "3a", 0, 0, 0], ["Ni", "6c", 0, 0, 0.1266], ["Ni", "6c", 0, 0, 0.3759], ["Al", "3b", 0, 0, 0.5], ["Al", "6c", 0, 0, 0.251]], "relaxed_in": "r²SCAN", "starting_structure": "a calculated one from the Alexandria database"}, "values": {"log_moment_slope_with_log_volume": 0.55, "hydrostatic_bulk_modulus_GPa": 169}, "ground_state": {"method": "r²SCAN", "program": "dft", "energy_above_hull_meV_per_atom": 10, "magnetic_order": "antiferromagnetic", "kind_of_order_is_decided_in_this_method": false}, "notes_on_the_results": {"notes": ["With 2% less and more volume (steps of 0.02 in ln V), and the shape and atoms relaxed, in the same magnetic order, the pressure changes by +3.53 and −3.24 GPa, which is a bulk modulus of 169 GPa. Each 1% of volume changes a by 0.33% and c by 0.34%.", "The integral of the spin density's size, which is 0.69 μB per atom, changes by −1.11% when squeezed and by +1.10% when stretched, so d ln m/d ln V is 0.55.", "The remaining notes are on the crystal's structure and ground state.", "The magnetic order is undecided, since the lowest states are too close to rank with confidence."]}, "run_times": {"this_property": ["r²SCAN relaxation in a fixed cell, 5 runs (16 atoms, 432 k-points, spin-polarised): from 22 s (1 step) to 30 s (3 steps) on 16 vCPUs (AMD EPYC), summing to 2.2 min."]}}